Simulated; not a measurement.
{"formula": "WC", "space_group": "P-6m2", "property": "the elastic constants, and the bulk, shear and Young's moduli, in a hybrid", "method": {"name": "small strains in a hybrid, starting from the crystal as relaxed in B3LYP", "program": "dft", "run_in": "B3LYP", "as_run": ["The DFT code strained the relaxed crystal in B3LYP. Its stresses are corrected for a coarse k-mesh by runs of r²SCAN. r²SCAN has next to no gap there, so that correction is rough. With unscreened exchange a metal's shear constants may be further off."], "in_general": "The crystal is strained slightly along each independent direction, in the hybrid that relaxed it and its own magnetic order. Each cell's atoms are relaxed on a coarse k-mesh, and r²SCAN's change of stress on a fine one corrects for that, except in a magnetic or correlated insulator, or where a strain nearly closes r²SCAN's gap. The moduli are Hill's means at 0 K. The DFT code relaxes the crystal and each strained cell's atoms, and gives the stresses. Our own scripts combine them and fit the constants."}, "caution": "Some of these results are doubtful; see the notes after them.", "structure": {"cell": {"a": 2.931, "c": 2.85}, "sites": [["W", "1a", 0, 0, 0], ["C", "1d", "1/3", "2/3", 0.5]], "relaxed_in": "B3LYP", "starting_structure": "a measured one from the Crystallography Open Database"}, "values": {"bulk_modulus_in_GPa": 391, "shear_modulus_in_GPa": 292, "Young's_modulus_in_GPa": 702}, "notes_on_the_results": {"notes": ["The DFT code strained the relaxed crystal in B3LYP. Its stresses are corrected for a coarse k-mesh by runs of r²SCAN. r²SCAN has next to no gap there, so that correction is rough. With unscreened exchange a metal's shear constants may be further off.", "Elastic constants in GPa (atoms relaxed under strains of about 2%, x along a and y in the plane of a and b): C₁₁ = 722, C₁₂ = 232, C₁₃ = 159, C₃₃ = 988, C₄₄ = 305.", "A polycrystal, by Hill's mean: bulk modulus 391 GPa, shear modulus 292 GPa, Young's modulus 702 GPa, Poisson's ratio 0.20.", "With 3,375 k-points on the coarse mesh in place of 2,366, the bulk and shear moduli are 391 and 288 GPa, and single strains' stiffnesses move by up to 4%.", "Held at the hybrid's lattice and not its own, and with its atoms relaxed, r²SCAN gives a bulk modulus of 375 GPa and a shear modulus of 284 GPa."], "on_the_method": {"caveats": ["With 3,375 k-points on the coarse mesh in place of 2,366, the bulk and shear moduli are 391 and 288 GPa, and single strains' stiffnesses move by up to 4%."]}}, "run_times": {"this_calculation": ["r²SCAN relaxation in a fixed cell for the elastic constants, 5 runs (2 atoms, 22,736 k-points): from 4 s (1 step) to 47 s (4 steps) on 16 vCPUs, summing to 1.8 min.", "B3LYP relaxation in a fixed cell for the elastic constants, 4 runs (2 atoms, 2,366 k-points): from 28 s (1 step) to 4.2 min (3 steps) on 16 vCPUs, summing to 9.0 min.", "r²SCAN single point for the elastic constants, 10 runs (2 atoms): from 2 s (15×15×15 k-mesh) to 17 s (22,736 k-points) on 4 vCPUs (AMD EPYC), summing to 83 s.", "r²SCAN single point for the elastic constants, 2 runs (2 atoms, 22,736 k-points): 10 to 22 s each on 16 vCPUs.", "B3LYP single point for the elastic constants, 4 runs (2 atoms, 15×15×15 k-mesh): 62 s to 2.6 min each on 16 vCPUs, summing to 6.8 min.", "Together these used 4.9 vCPU-hours."]}}